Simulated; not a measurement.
{"formula": "Pd3Bi2S2", "space_group": "C2/m", "property": "electric field gradients and quadrupole couplings", "method": {"name": "r²SCAN", "program": "dft", "known_error": "In our tests on 74 crystals, 83 quadrupole couplings of various elements lay typically 10% from the measured ones, and within 25% four times in five, though small ones can be far off."}, "notes": ["The gradients are for atoms at rest. Vzz is the tensor's principal value of largest size. A coupling is the size of eQVzz/h, for the isotope's tabulated quadrupole moment Q (Stone, IAEA, INDC(NDS)-0833, 2021, and for Bi arXiv:2503.19488). A site's number counts its element's sites in the structure's order. The gradients are calculated with harder PAW data than usual, which can change the gradients at elements other than Bi by about a tenth.", "Spin–orbit coupling is left out, which can move the gradients at and beside Bi. In our tests it moved some heavy elements' by next to nothing, and Bi's in Bi₂Se₃ by over half.", "The remaining notes are on the crystal's structure and ground state.", "A real form can lie above another if it is made at high pressure or temperature. DFT can also misrank two forms, as r²SCAN puts rutile above anatase, and hcp Co above bcc."], "caution": "Some of these results are doubtful; see the notes after them.", "values": {"sites": {"Pd1": {"Vzz_1e21_V_per_m2": null}, "Pd2": {"Vzz_1e21_V_per_m2": null}, "Pd3": {"Vzz_1e21_V_per_m2": null}, "Bi1": {"Vzz_1e21_V_per_m2": -20.8, "asymmetry": 0.35, "Vzz_axis": "at 13° to its shortest bond (to Pd)", "isotope": "209Bi", "quadrupole_coupling_size_MHz": 212, "highest_NQR_line_MHz": 35.0}, "Bi2": {"Vzz_1e21_V_per_m2": 28.6, "asymmetry": 0.31, "Vzz_axis": "at 70° to its shortest bond (to Pd)", "isotope": "209Bi", "quadrupole_coupling_size_MHz": 292, "highest_NQR_line_MHz": 48.2}, "S": {"Vzz_1e21_V_per_m2": -0.85, "asymmetry": 0.8, "isotope": "33S", "quadrupole_coupling_size_MHz": 1.42, "highest_NQR_line_MHz": 0.784}}}, "structure": {"cell": {"a": 11.916, "b": 8.387, "c": 8.335, "beta": 134.25}, "sites": [["Pd", "4e", 0.25, 0.25, 0], ["Pd", "4g", 0, 0.2227, 0], ["Pd", "4i", 0.4728, 0, 0.6948], ["Bi", "4i", 0.2474, 0, 0.2366], ["Bi", "4i", 0.2802, 0, 0.783], ["S", "8j", 0.0225, 0.2206, 0.3032]], "relaxed_in": "r²SCAN", "starting_structure": "a calculated one from the Materials Project"}, "ground_state": {"method": "r²SCAN", "program": "dft", "energy_above_hull_meV_per_atom": 11, "magnetic_order": "none"}, "notes_on_the_results": {"notes": ["In 10²¹ V/m², Vzz comes out as −6.98 (asymmetry 0.29) at Pd1, −7.5 (asymmetry 0.38) at Pd2 and −8.15 (asymmetry 0.20) at Pd3. That isn't given as a value, since it's what is left of large parts that cancel, on which our codes have disagreed.", "At Bi1, a coarser mesh of k-points changes the gradient by 6%.", "By Löwdin's projections, Bi1's p orbital along the axis of Vzz holds 1.02 electrons, and the two across it 0.96 each on average; Bi2's p orbital along the axis of Vzz holds 0.88 electrons, and the two across it 0.98 each on average. These counts move charge from anions to cations, so they compare only between sites with like neighbours, and to about 0.03 electron. In our tests an imbalance of under 0.2 electron followed the gradient poorly.", "At S, a coarser mesh of k-points may change the gradient by up to a quarter, or by 0.04 × 10²¹ V/m² where it is small.", "The remaining notes are on the crystal's structure and ground state.", "The crystal lies 11 meV per atom above another structure of this formula, one from the Materials Project in space group I2_13."]}, "run_times": {"this_property": ["r²SCAN single point with electric field gradients, 2 runs (14 atoms, 800 eV cutoff): 43 s (288 k-points) and 77 s (9×9×9 k-mesh) on 16 vCPUs (AMD EPYC).", "r²SCAN single point (14 atoms, 288 k-points): 21 s on 16 vCPUs (AMD EPYC).", "Together these used 38 vCPU-minutes."]}}